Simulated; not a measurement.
{"material": "amorphous C₉₁H₉ at 2.375 g/cm³", "nominal_atomic_percent": {"C": 91.0, "H": 9.0}, "how_its_cells_were_made": "Learned potentials (NEPs) cooled 6 melts of about 110 atoms (starting temperature 4000 K) at 140 to 560 K/ps, at the stated density. Of several coolings of each, the amorphous one of lowest energy was annealed by the learned potential PET-MAD. The amorphous ones were 4 from NEP89. VASP, in r²SCAN+rVV10 without spin, then relaxed each glass's atoms at 0 K. Springs hindered gas molecules from forming while it was hot. The density is an input. So fast a quench leaves far more dangling bonds than a real film has, and the composition may really crystallise or unmix.", "cell": "Number 3 of 4. One cell's values scatter about the glass's.", "atoms_in_the_cell": {"C": 100, "H": 10}, "structure": {"method": "A learned potential's quench, last relaxed in r²SCAN+rVV10 by our DFT code.", "cubic_cell_side_angstrom": 9.461, "positions_angstrom": {"C": [[1.56, 1.94, 0.27], [8.4, 3.57, 5.02], [5.04, 7.05, 7.37], [0.18, 5.58, 7.98], [1.65, 7.2, 4.55], [7.45, 7.52, 7.51], [7.12, 1.56, 4.92], [1.61, 1.63, 2.61], [1.96, 1.48, 7.1], [8.35, 9.43, 0.42], [2.59, 6.99, 5.58], [4.25, 1.17, 5.9], [1.52, 8.05, 2.37], [6.2, 1.78, 2.53], [7.56, 2.22, 1.72], [6.76, 5.34, 0.81], [4.16, 0.25, 2.1], [2.03, 7.02, 3.19], [3.79, 7.5, 5.27], [8.37, 7.62, 8.76], [2.57, 5.7, 1.27], [4.99, 7.81, 0.62], [6.44, 6.04, 1.91], [2.01, 1.0, 8.49], [2.92, 0.06, 1.07], [9.12, 8.95, 8.88], [2.36, 8.16, 1.23], [2.91, 1.63, 6.02], [5.09, 5.4, 4.08], [6.23, 8.31, 2.61], [7.11, 6.42, 5.2], [6.75, 2.95, 6.81], [2.3, 2.03, 4.82], [2.87, 5.73, 7.72], [9.32, 7.05, 6.05], [2.11, 6.26, 6.71], [9.45, 1.23, 5.58], [8.71, 6.17, 8.84], [2.64, 5.88, 2.67], [8.17, 0.7, 5.06], [0.13, 2.24, 0.18], [7.89, 5.28, 0.02], [6.16, 7.93, 9.38], [7.21, 7.3, 2.06], [7.87, 5.89, 4.11], [2.09, 3.27, 1.04], [5.75, 6.26, 5.06], [2.77, 4.81, 3.62], [0.23, 4.82, 3.28], [6.08, 1.89, 7.51], [9.42, 5.87, 2.44], [2.45, 4.52, 0.5], [4.97, 1.15, 7.23], [1.74, 0.95, 1.35], [8.36, 6.8, 3.0], [8.72, 1.28, 1.15], [4.05, 6.5, 8.15], [6.13, 0.98, 3.98], [9.32, 3.39, 8.93], [8.58, 4.72, 4.22], [6.15, 7.57, 8.05], [7.07, 2.98, 0.46], [0.42, 0.67, 2.07], [7.5, 8.08, 0.55], [2.78, 7.01, 0.68], [3.78, 0.7, 3.51], [1.48, 3.98, 3.52], [5.3, 4.02, 1.95], [5.21, 1.37, 0.16], [2.56, 1.33, 3.67], [3.85, 4.67, 4.41], [4.43, 0.77, 8.58], [6.85, 4.04, 7.81], [5.61, 3.76, 8.72], [7.21, 2.87, 5.56], [0.75, 0.05, 8.05], [0.45, 8.81, 2.71], [5.05, 7.27, 5.92], [7.93, 3.86, 8.98], [5.07, 1.38, 1.57], [5.04, 8.47, 1.94], [6.08, 2.27, 8.96], [6.01, 4.12, 0.68], [0.67, 1.04, 6.89], [2.3, 4.54, 8.46], [0.38, 7.55, 4.83], [0.69, 6.28, 6.87], [9.02, 8.11, 3.72], [1.28, 3.04, 4.68], [3.99, 7.08, 9.43], [6.74, 9.14, 3.62], [0.77, 4.36, 8.34], [0.06, 2.71, 5.15], [5.1, 2.74, 2.43], [7.97, 9.03, 4.19], [4.72, 0.92, 4.54], [7.86, 7.07, 6.27], [3.2, 0.41, 9.08], [1.7, 3.05, 2.33], [5.55, 5.23, 2.74]], "H": [[4.63, 3.94, 8.29], [0.73, 0.74, 4.92], [3.83, 4.05, 5.3], [6.92, 5.03, 7.36], [8.06, 2.95, 2.36], [0.44, 6.08, 1.51], [1.28, 8.64, 7.65], [2.8, 3.65, 8.05], [5.65, 8.17, 5.77], [3.87, 7.99, 4.32]]}}, "density": {"method": "It's an input.", "g_per_cm3": 2.37}, "pressure": {"method": "The static pressure at that density, in r²SCAN+rVV10 by our DFT code.", "known_error": "It was within 1.5 GPa of VASP's in 19 films. It depends on the quench, and isn't a prediction of a deposited film's stress.", "gpa": 5.4}, "thermal_conductivity": {"method": "Calculated by the harmonic theory of Allen and Feldman, in r²SCAN+rVV10 without spin, by our plane-wave PAW DFT code. That relaxed the cell's atoms again at its volume, to 0.003 eV/Å, and found its force constants by perturbation theory, at 500 eV and the k-point (¼, ¼, ¼). They were interpolated to 4×4×4 wavevectors. The long-ranged forces of the Born charges are left out in this cell, where the filled and empty levels at that k-point, which may be a defect's, lie within 0.5 eV, and the levels there are smeared by 0.05 eV. A mode's diffusivity sums its couplings to the others by the heat flux, and we gave that sum's delta function a Gaussian's standard deviation of 2.6 meV, which is four spacings of the lower half of the modes. The modes have Bose–Einstein statistics, and the structure is frozen at every temperature. Anharmonicity, the long free paths of sound waves, any electrons' heat and a film's interfaces are left out.", "known_error": "It failed its check, and can read far too low. For 17 films of silicon nitride, silicon and carbon at room temperature, it gave a median 0.7 of the measured value, and 0.4 to 1.0 for eight in ten. It told them apart no better than one constant does. Hydrogenated silicon came out at a third of the measured value, and a bulk diamond-like carbon at under a tenth. Three carbon films read 0.8 to 1.5 at room temperature, and 0.4 to 0.9 at 100 K.", "cautions": ["Some of these results are doubtful; see the notes after them."], "at_300_k_w_per_m_k": 1.63, "along_x_y_and_z_at_300_k_w_per_m_k": [1.7, 1.34, 1.85], "by_temperature_w_per_m_k": {"100 K": 0.389, "150 K": 0.719, "200 K": 1.06, "250 K": 1.36, "300 K": 1.63, "400 K": 2.04, "500 K": 2.31, "600 K": 2.5}, "notes_on_the_results": {"cautions": ["In this cell, halving or doubling the Gaussian changes the value at 100 K by 23%."]}}, "notes_on_the_results": {"remarks": ["2 of the 6 melts ended with crystallites or stacked layers, and are left out."]}, "run_times": ["r²SCAN+rVV10 relaxation, perturbation theory and Allen–Feldman sums in our DFT code (110 atoms): 377 s on 16 vCPUs (AMD EPYC)."]}